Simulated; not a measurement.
{"formula": "SrLaPt2Ge4", "space_group": "Amm2", "property": "relaxed structure and formation energy", "method": {"name": "r²SCAN", "program": "dft", "known_error": "On alloys and other crystals with few anions or none in our tests, it missed measured formation enthalpies by 0.05 eV per atom and volumes by 1.5% on average. Its competing phases and elements may have used any of our builds. Put on one zero, their energies agreed within 0.13 meV per atom in nine of ten, but about one magnetic run in fifty ended in another state."}, "notes": ["A learned potential took the relaxation's first steps, and DFT finished it. No distortion of lower symmetry was looked for, except any that an order of spins or orbitals brings, so the crystal may be unstable against one.", "The values with spin–orbit coupling rest on a further run, with no atom moved. All the others leave it out.", "The hull is built from a list of measured and predicted phases of these elements, in the same method. Most of those were relaxed by a learned potential and then loosely by DFT, which in a few left the potential's cell as it was.", "In our tests the cohesive energies of 22 transition metals missed by 0.4 eV per atom on average, and a compound carries its elements' errors in proportion.", "The states at the Fermi level are averaged over about 0.1 eV.", "A label such as Pt1 counts that element's sites, in the structure's order.", "Our list of phases has no other structure of this formula, so none was compared."], "structure": {"cell": {"a": 4.38, "b": 4.472, "c": 17.514}, "sites": [["Sr", "2a", 0, 0, 0], ["La", "2b", 0.5, 0, 0.2162], ["Pt", "2a", 0, 0, 0.786], ["Pt", "2b", 0.5, 0, 0.4256], ["Ge", "2a", 0, 0, 0.3566], ["Ge", "2a", 0, 0, 0.6458], ["Ge", "2b", 0.5, 0, 0.5682], ["Ge", "2b", 0.5, 0, 0.8571]], "relaxed_in": "r²SCAN", "before_relaxation": {"source": "a calculated one from the Open Quantum Materials Database", "space_group": "Amm2", "cell": {"a": 4.465, "b": 4.45, "c": 17.486}, "sites": [["Sr", "2a", 0, 0, 0], ["La", "2b", 0.5, 0, 0.2158], ["Pt", "2a", 0, 0, 0.7854], ["Pt", "2b", 0.5, 0, 0.4285], ["Ge", "2a", 0, 0, 0.3581], ["Ge", "2a", 0, 0, 0.6441], ["Ge", "2b", 0.5, 0, 0.5715], ["Ge", "2b", 0.5, 0, 0.8567]]}}, "values": {"formation_energy_eV_per_atom": -0.897, "energy_above_hull_meV_per_atom": 4, "cohesive_energy_eV_per_atom": 4.97, "band_gap_eV": 0.0, "states_at_fermi_level_per_eV_per_atom": 0.38, "unenhanced_sommerfeld_coefficient_mJ_per_K2_per_mol_of_atoms": 0.89, "density_g_per_cm3": 8.78, "volume_Å3_per_atom": 21.44, "magnetic_order": "none", "formation_energy_with_spin_orbit_eV_per_atom": -0.89, "band_gap_with_spin_orbit_eV": 0.0, "states_at_fermi_level_with_spin_orbit_per_eV_per_atom": 0.38, "dimensions_of_bonding": 3, "is_polar": true, "nearest_neighbours_Å": {"Pt–Ge": 2.46, "La–Ge": 3.29, "Sr–Ge": 3.33}, "neighbours": {"Sr": "10 Ge at 3.33 to 3.39 Å and 4 Pt at 3.39 Å", "La": "10 Ge at 3.29 to 3.42 Å and 4 Pt at 3.36 Å", "Pt1": "5 Ge (1 at 2.46, 2 at 2.52 and 2 at 2.56 Å) and 4 La at 3.36 Å", "Pt2": "5 Ge (3 at 2.50 and 2 at 2.54 Å) and 4 Sr at 3.39 Å", "Ge1 and Ge4": "4 Pt at 2.50 to 2.56 Å, 4 Ge at 3.13 Å, 2 La at 3.29 to 3.33 Å and 2 Sr at 3.33 to 3.36 Å", "Ge2": "1 Pt at 2.46 Å, 2 Ge at 2.58 Å, 4 La at 3.36 Å and 2 Sr at 3.39 Å", "Ge3": "1 Pt at 2.50 Å, 2 Ge at 2.58 Å, 4 Sr at 3.35 Å and 2 La at 3.42 Å"}, "shortest_distances_of_other_pairs_Å": {"Pt–Pt": 3.97}, "lowest_mixture_of_other_formulas": [{"formula": "LaPtGe2", "space_group": "Cmcm", "share_of_atoms": 0.5, "formation_energy_eV_per_atom": -1.011, "structure_is_by_analogy": true}, {"formula": "SrPtGe2", "space_group": "Cmcm", "share_of_atoms": 0.5, "formation_energy_eV_per_atom": -0.79, "structure_is_by_analogy": true}], "energy_above_that_mixture_meV_per_atom": 4}, "notes_on_the_results": {"notes": ["The formation energy is relative to fcc Sr (ferromagnetic in r²SCAN, unlike the real metal; the moments lower that metal by about 8 meV per Sr atom), double hcp La, fcc Pt and diamond Ge.", "The relaxed crystal is itself among the listed phases, one from OQMD.", "No lower state came from starting with parallel or opposed spins."]}, "run_times": {"relaxation_and_ground_state": ["The learned potential PET-MAD, first guess at the structure, which DFT may not use (8 atoms): 12 s on 4 vCPUs (Intel Xeon).", "r²SCAN single point, 9 runs (8 atoms): from 9 s (240 k-points, light settings) to 30 s (512 k-points) on 4 vCPUs (AMD EPYC), summing to 2.9 min.", "r²SCAN single point, 4 runs (16 atoms, spin-polarised, light settings): from 11 s (120 k-points) to 21 s (98 k-points) on 16 vCPUs (AMD EPYC), summing to 57 s.", "r²SCAN relaxation (8 atoms, 280 k-points, 5 steps): 15 s on 16 vCPUs (AMD EPYC).", "r²SCAN single point with band energies (8 atoms, 270 k-points, bands at 238 k-points): 15 s on 16 vCPUs (AMD EPYC).", "r²SCAN single point with density of states (8 atoms, 100 k-points, 800-point k-mesh for the density of states): 30 s on 4 vCPUs (AMD EPYC).", "r²SCAN+SOC single point with density of states (8 atoms, 100 k-points, 800-point k-mesh for the density of states): 38 s on 16 vCPUs (AMD EPYC).", "Together these used 48 vCPU-minutes."]}}